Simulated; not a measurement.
{"material": "amorphous SiO₂/largely crystalline HfO₂ with an oxide layer of Sm, at 3.6×10¹⁴ cations/cm²", "family": "thinner and thicker dipole layers between amorphous silica and largely crystalline hafnia", "design": {"dopant": "Sm", "codopant": null, "share": 50, "cations": 4}, "added_cations_1e14_per_cm2": {"Sm": 3.63}, "method": "Learned potentials made this structure. NEP89 quenched the two films, and PET-MAD relaxed them, and then, with every mass set to 25 u, melted the middle of the stack at 5000 K, held it at 3200 K for 4.5 ps, cooled it to 1400 K in 9 ps and then to 100 K, and relaxed it. r²SCAN in our DFT code at 500 eV (PAW, Γ point, dipole correction) then relaxed it for up to 12 steps, towards 0.12 eV/Å. Atoms tagged 0 stayed where the potentials put them, and those tagged 2 moved as one body. The undoped stacks' and crystalline oxides' values were calculated beforehand in our DFT code, with the same PAW files. A threshold shift is the vacuum step of a blank, which is the same stack with a layer of HfO₂, less this stack's. The learned potential is poor for open 4f shells, so it melted Y in place of Sm, and only the DFT relaxation tells the two apart. There Sm is trivalent, with its 4f electrons held in the core, so their levels are left out of the gap. The blank's layer has as many cations as this one. What HSE06 adds to the blank is taken from a blank with eight. No cell was tested for whether bonds still join the silica to the hafnia.", "check_against_measurements": "At this dose the method failed its check. With La, Al and Y, mean shifts from the blank were 0.165 V off, where predicting no shift gives 0.166, though the three came out in the measured order. From the stack with no layer, which wasn't the check's zero, they were 0.05 V off. The measured values were interpolated or scaled from other doses, and the other elements and quantities are unchecked at this one. No measured shift was compared for Sm.", "limits": "There is no silicon channel, gate metal or fixed charge, and the layer was put at the interface by hand. The potentials have no explicit long-range electrostatics. PET-MAD's energies favour large dipoles more than r²SCAN's do, so it probably exaggerates differences between layers. The slab's free faces can set its gap. The melt's height is fixed by an assumed volume for each oxide, which the added thickness mostly repeats.", "note": "This is one small glass. Its step scatters from glass to glass by 0.6 to 1.2 V, depending on the layer, so only the mean of many is a prediction. A state's shares are as our DFT code divides it among the atoms, and another division would give other shares.", "caution": "Some of these results are doubtful; see the notes after them.", "zero_of_the_shifts": "The blank only adds HfO₂ to HfO₂, which should shift nothing, yet its vacuum step lies 0.21 ± 0.05 V from that of the stack with no layer, for an unknown cause. So the zero of these shifts is unsure by about that much, and those from the blank were mostly more negative than the measured ones.", "threshold_shift_of_all_cells_V": {"mean": -0.344, "standard_error": 0.074, "cells": 128, "mean_from_the_stack_with_no_layer": -0.13}, "r2SCAN": {"vacuum_step_hafnia_less_silica_eV": -0.737, "slab_gap_eV": 4.139, "highest_filled_state_shares": {"Si": 0.0, "O": 0.96, "Hf": 0.04, "Sm": 0.0}, "lowest_empty_state_shares": {"Si": 0.0, "O": 0.39, "Hf": 0.59, "Sm": 0.02}, "threshold_shift_V": -0.795, "largest_force_left_eV_per_angstrom": 1.239, "dopants": {"Sm": {"effective_coordination_number": 5.55, "oxygen_bond_angstrom": 2.371, "share_of_its_oxygens_on_Si": 0.39, "share_of_its_oxygens_on_Hf": 0.61}}, "Si_O_Si_bridges": 45, "oxygens_on_one_Si": 6, "O_O_bonds": 0}, "structure_from_the_learned_potentials": {"cell_angstrom": [10.5, 10.5, 28.0], "elements": "Si O O Si O O O O O O O O O O Si O O O O Si O Si O Si O O O Si O O Si O Si Si O O O O O Si O O Si Si Si Si Si O O O O O O Si Si O O O Si Si Si Si O O O O O O Si Si O O O O Hf O O Hf Hf O O Hf O O O O O Hf Hf O O Hf Hf O O Hf O O O O O Hf O O O Hf Hf Hf O O Hf O O O Hf O O O O O O O O Hf O Hf Hf Hf Hf O O O O O O O O Hf Hf Hf Hf O O O O Sm O Sm Sm O O O Sm O", "tags": "1001111100110100100000001010110110011001000101000001100100111100111110012212212222211111122211212111212122211212122211221122112121112212122211111111111111", "positions_angstrom": [[5.444, 5.036, 9.877], [6.033, 1.217, 6.345], [3.886, 8.082, 8.661], [3.196, 4.819, 11.811], [0.378, 2.977, 14.286], [2.148, 8.897, 13.564], [10.484, 0.73, 9.418], [6.629, 4.036, 10.195], [4.447, 2.524, 8.071], [1.002, 2.716, 5.308], [2.52, 3.636, 12.7], [7.498, 1.808, 10.978], [8.086, 0.843, 8.03], [1.382, 7.699, 9.754], [3.244, 1.565, 8.601], [6.092, 9.52, 7.877], [2.07, 5.865, 11.42], [9.304, 9.105, 8.079], [6.905, 5.936, 6.073], [1.547, 9.244, 5.912], [5.449, 5.414, 8.324], [9.769, 4.477, 8.54], [0.288, 3.91, 7.44], [2.596, 6.413, 6.035], [6.664, 10.178, 12.406], [10.462, 9.365, 5.632], [8.461, 10.015, 10.446], [6.982, 0.121, 7.047], [4.351, 5.553, 12.779], [4.043, 4.412, 10.474], [2.14, 1.703, 5.923], [10.15, 6.706, 11.784], [5.553, 6.615, 12.292], [4.805, 9.402, 8.848], [7.857, 9.764, 5.979], [9.002, 3.367, 9.426], [3.99, 10.448, 12.388], [8.753, 5.523, 7.85], [1.642, 5.239, 5.437], [1.335, 2.561, 13.047], [5.622, 3.816, 6.172], [9.032, 7.354, 6.016], [8.516, 5.862, 6.286], [7.938, 0.434, 11.703], [4.952, 2.414, 6.521], [1.077, 1.109, 10.552], [9.152, 8.893, 6.444], [4.192, 6.049, 6.015], [2.104, 0.169, 5.371], [2.278, 7.878, 5.33], [9.487, 4.816, 5.425], [2.487, 1.761, 10.008], [1.513, 10.29, 11.403], [5.515, 5.344, 6.688], [2.284, 7.912, 8.412], [5.31, 9.475, 10.351], [2.138, 6.531, 7.59], [2.01, 1.713, 7.559], [9.094, 10.444, 9.01], [2.419, 10.244, 12.745], [0.743, 6.44, 10.635], [7.985, 3.328, 10.716], [3.814, 0.082, 8.439], [1.738, 9.137, 7.515], [0.186, 5.33, 9.59], [8.907, 0.723, 12.93], [5.73, 6.421, 10.707], [2.12, 1.172, 13.574], [5.258, 9.57, 11.945], [0.465, 4.179, 5.85], [3.65, 2.209, 5.573], [5.067, 8.109, 12.621], [7.31, 10.144, 22.626], [2.062, 3.133, 22.643], [7.65, 8.043, 18.62], [2.062, 10.137, 22.631], [4.505, 6.63, 22.692], [2.152, 8.364, 18.619], [5.934, 3.133, 21.152], [9.749, 3.137, 22.689], [7.309, 3.14, 22.619], [0.689, 10.138, 21.159], [9.751, 6.64, 22.683], [8.591, 6.405, 17.944], [6.641, 8.103, 16.811], [9.128, 9.012, 17.456], [7.988, 4.084, 15.101], [3.208, 4.081, 18.871], [8.08, 4.562, 17.054], [2.062, 6.64, 22.642], [4.506, 3.128, 22.687], [0.691, 3.139, 21.168], [0.924, 3.121, 16.975], [6.146, 5.118, 16.815], [10.075, 4.888, 20.874], [8.386, 8.994, 15.583], [2.098, 8.385, 20.68], [7.652, 2.869, 17.93], [6.368, 10.073, 18.782], [9.84, 10.262, 15.278], [7.346, 8.387, 20.674], [0.006, 6.772, 16.787], [10.073, 8.389, 20.868], [10.194, 4.75, 16.777], [2.101, 4.89, 20.686], [8.604, 8.388, 22.256], [3.354, 1.38, 22.265], [6.301, 1.67, 18.56], [0.818, 6.918, 18.744], [7.348, 4.895, 20.67], [5.407, 9.802, 16.687], [4.505, 10.13, 22.69], [2.93, 3.594, 16.936], [9.751, 10.138, 22.682], [8.601, 1.388, 22.253], [7.345, 1.388, 20.668], [1.768, 1.226, 16.624], [5.046, 3.125, 19.107], [10.074, 1.391, 20.869], [4.818, 1.381, 20.868], [6.999, 10.422, 15.562], [3.428, 5.971, 18.423], [4.823, 4.884, 20.877], [3.354, 8.38, 22.265], [9.164, 7.159, 15.191], [4.978, 6.64, 17.387], [8.601, 4.888, 22.257], [2.755, 8.048, 15.242], [5.936, 10.134, 21.157], [4.963, 2.921, 14.479], [3.944, 9.888, 15.382], [0.964, 9.973, 18.972], [2.098, 1.393, 20.68], [4.822, 8.382, 20.874], [1.483, 6.517, 15.514], [7.311, 6.639, 22.636], [9.812, 1.856, 16.881], [0.692, 6.638, 21.165], [5.94, 6.634, 21.162], [3.357, 4.881, 22.27], [0.254, 0.06, 17.091], [3.96, 8.499, 17.652], [4.346, 6.787, 15.452], [6.096, 6.857, 19.072], [0.573, 2.204, 11.654], [9.012, 5.669, 13.272], [8.556, 3.991, 12.058], [3.63, 1.695, 15.444], [8.899, 1.863, 14.701], [1.354, 8.718, 16.715], [5.054, 1.227, 17.109], [1.243, 3.304, 18.915], [5.682, 4.784, 14.674], [6.819, 6.202, 13.207]]}, "structure_after_r2SCAN": {"cell_angstrom": [10.5, 10.5, 28.0], "elements": "Si O O Si O O O O O O O O O O Si O O O O Si O Si O Si O O O Si O O Si O Si Si O O O O O Si O O Si Si Si Si Si O O O O O O Si Si O O O Si Si Si Si O O O O O O Si Si O O O O Hf O O Hf Hf O O Hf O O O O O Hf Hf O O Hf Hf O O Hf O O O O O Hf O O O Hf Hf Hf O O Hf O O O Hf O O O O O O O O Hf O Hf Hf Hf Hf O O O O O O O O Hf Hf Hf Hf O O O O Sm O Sm Sm O O O Sm O", "tags": "1001111100110100100000001010110110011001000101000001100100111100111110012212212222211111122211212111212122211212122211221122112121112212122211111111111111", "positions_angstrom": [[5.512, 5.108, 9.894], [6.033, 1.217, 6.345], [3.886, 8.082, 8.661], [3.246, 4.846, 11.772], [0.489, 3.377, 14.089], [2.186, 9.02, 13.282], [10.403, 0.868, 9.335], [6.666, 4.115, 10.384], [4.447, 2.524, 8.071], [1.002, 2.716, 5.308], [2.795, 3.549, 12.67], [7.658, 1.836, 11.169], [8.086, 0.843, 8.03], [1.493, 7.717, 9.794], [3.244, 1.565, 8.601], [6.092, 9.52, 7.877], [1.937, 5.713, 11.459], [9.304, 9.105, 8.079], [6.905, 5.936, 6.073], [1.547, 9.244, 5.912], [5.449, 5.414, 8.324], [9.769, 4.477, 8.54], [0.288, 3.91, 7.44], [2.596, 6.413, 6.035], [6.566, 10.224, 12.393], [10.462, 9.365, 5.632], [8.463, 10.015, 10.447], [6.982, 0.121, 7.047], [4.35, 5.644, 12.728], [4.075, 4.517, 10.417], [2.14, 1.703, 5.923], [10.096, 6.92, 11.536], [5.504, 6.751, 12.237], [4.805, 9.402, 8.848], [7.857, 9.764, 5.979], [9.002, 3.446, 9.527], [3.918, 10.664, 12.131], [8.753, 5.523, 7.85], [1.642, 5.239, 5.437], [1.359, 2.711, 12.932], [5.622, 3.816, 6.172], [9.032, 7.354, 6.016], [8.516, 5.862, 6.286], [7.946, 0.35, 11.76], [4.952, 2.414, 6.521], [0.999, 1.275, 10.446], [9.152, 8.893, 6.444], [4.192, 6.049, 6.015], [2.104, 0.169, 5.371], [2.278, 7.878, 5.33], [9.487, 4.816, 5.425], [2.456, 1.861, 9.969], [1.369, 10.409, 11.229], [5.515, 5.344, 6.688], [2.284, 7.912, 8.412], [5.366, 9.505, 10.317], [2.138, 6.531, 7.59], [2.01, 1.713, 7.559], [9.082, 10.453, 8.999], [2.338, 10.386, 12.515], [0.755, 6.464, 10.559], [8.048, 3.393, 10.872], [3.814, 0.082, 8.439], [1.738, 9.137, 7.515], [0.242, 5.354, 9.509], [8.858, 0.36, 13.094], [5.722, 6.543, 10.653], [2.05, 1.268, 13.356], [5.16, 9.674, 11.882], [0.465, 4.179, 5.85], [3.65, 2.209, 5.573], [4.842, 8.212, 12.525], [7.954, 10.698, 22.166], [2.706, 3.687, 22.183], [8.192, 8.737, 18.122], [2.706, 10.691, 22.171], [5.15, 7.184, 22.232], [2.702, 8.844, 18.182], [6.579, 3.687, 20.691], [10.394, 3.691, 22.229], [7.954, 3.694, 22.159], [1.334, 10.692, 20.699], [10.395, 7.194, 22.223], [9.056, 6.984, 17.588], [7.099, 8.643, 16.352], [9.73, 9.448, 16.909], [8.208, 4.69, 15.039], [3.689, 4.708, 18.302], [8.489, 5.079, 16.967], [2.706, 7.194, 22.181], [5.15, 3.682, 22.227], [1.336, 3.693, 20.708], [1.382, 3.717, 16.399], [6.507, 5.573, 16.783], [10.719, 5.442, 20.414], [8.976, 9.706, 14.9], [2.742, 8.939, 20.219], [7.957, 3.252, 17.455], [6.846, 10.596, 18.378], [10.458, 10.912, 14.925], [7.991, 8.941, 20.214], [0.356, 7.377, 16.473], [10.717, 8.943, 20.408], [10.516, 5.281, 16.424], [2.745, 5.444, 20.226], [9.249, 8.942, 21.796], [3.998, 1.934, 21.804], [6.541, 2.138, 18.102], [1.297, 7.444, 18.353], [7.992, 5.449, 20.21], [5.864, 10.284, 16.25], [5.149, 10.684, 22.23], [3.475, 4.295, 16.318], [10.395, 10.692, 22.222], [9.245, 1.942, 21.793], [7.989, 1.942, 20.208], [2.298, 1.84, 16.09], [5.398, 3.659, 18.649], [10.718, 1.945, 20.409], [5.462, 1.935, 20.408], [7.582, 11.064, 15.448], [3.878, 6.695, 18.06], [5.468, 5.438, 20.416], [3.998, 8.934, 21.805], [9.627, 7.81, 14.762], [5.516, 7.276, 17.095], [9.246, 5.442, 21.796], [3.095, 8.252, 14.854], [6.58, 10.688, 20.697], [6.11, 2.85, 14.294], [4.493, 10.166, 14.832], [1.572, 10.5, 18.529], [2.742, 1.946, 20.22], [5.466, 8.936, 20.414], [1.908, 6.807, 15.281], [7.956, 7.193, 22.175], [10.372, 2.435, 16.722], [1.336, 7.192, 20.704], [6.585, 7.188, 20.702], [4.001, 5.435, 21.81], [0.812, 0.679, 16.711], [4.532, 9.133, 17.338], [4.776, 7.135, 15.209], [6.712, 7.466, 18.672], [0.538, 2.406, 11.546], [9.078, 6.072, 13.249], [8.629, 3.974, 12.258], [4.108, 1.893, 14.644], [8.588, 2.43, 14.496], [1.924, 9.174, 16.286], [5.313, 1.655, 16.651], [1.835, 3.904, 18.374], [5.816, 4.97, 14.743], [6.808, 6.437, 13.117]]}, "notes_on_the_results": {"known_limit": "Where our DFT code holds a lanthanide's 4f shell in the core, it uses pslibrary's PAW files with an added f projector. That projector was set by agreement with VASP, so a repeat in VASP isn't wholly independent. "}, "run_times": ["melt and quench of 2 cells with the learned potential PET-MAD, 64 runs (154 atoms): 2,962 to 6,970 s each on 4 vCPUs (AMD EPYC).", "r²SCAN relaxation in our DFT code, 128 runs (154 atoms): 125 to 928 s each on 16 vCPUs (AMD EPYC, Intel Xeon).", "HSE06 single point in our DFT code, 4 runs (154 atoms): 391 to 704 s each on 16 vCPUs (AMD EPYC, Intel Xeon)."]}